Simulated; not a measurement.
{"formula": "Li2SnTeO6", "space_group": "Pnn2", "property": "orbital make-up of the electronic states", "method": {"name": "r²SCAN, with Löwdin's projections of the states", "program": "our DFT code", "known_error": "In our tests on 61 crystals, our DFT code and VASP agreed within 0.05 eV on a centre and 1 point on a share nine times in ten, but another choice of orbitals often changes a share by 10 to 60% of itself, and typically moves a centre by 0.1 eV, or by 0.3 for an early metal's d and 0.7 for a metal's p."}, "notes": ["Our DFT code projects the states on free atoms' orbitals, made orthogonal by Löwdin's method, and our own script averages over energy, so counts and shares are approximate.", "A shell's centre is the mean energy of the middle 80% of its filled states, over all its element's atoms, and its marks are the means around their 10% and 90% points. Its count includes its share of the bonds, so a formally empty shell has one too.", "What a shell has below the lowest energy that is counted, as in the 2s bands of N, O and F, is left out, so its count can be short.", "Energies are from the valence-band top, and states are counted down to −12 eV, or −17 for Sn 5s and Te 5s. A shell may have gaps between its marks, so its centre is a mean and needn't be a level. Weight in a distant band can pull a mark far out, and the centre too.", "The shares of the highest filled and the lowest empty state are means over any states that are degenerate with them. Those within 0.3 eV can differ, since a flatter band nearby can outweigh that state.", "The rest of the states lies in shells that aren't named, such as most elements' outer s, or in no orbital, as between the atoms. At the lowest empty state it is so large that the named shells are a poor description. Most metals' empty p shells aren't projected on, so their neighbours' counts and shares take in part of that weight.", "These states are calculated without spin–orbit coupling, which would split Sn 5p and Te 5p.", "The remaining notes are on the crystal's structure and ground state.", "The gap in r²SCAN is typically 20 to 30% too narrow, by our tests."], "caution": "The crystal's structure or ground state is in some doubt; see the notes after the results.", "values": {"filled_shells": {"Sn 5s": {"electrons_per_atom": 0.6, "centre_eV": -6.4, "lower_mark_eV": -9.1, "upper_mark_eV": -4.4}, "Sn 5p": {"electrons_per_atom": 0.9, "centre_eV": -3.9, "lower_mark_eV": -6.0, "upper_mark_eV": -2.1}, "Te 5s": {"electrons_per_atom": 0.7, "centre_eV": -9.37, "lower_mark_eV": -9.8, "upper_mark_eV": -8.2}, "Te 5p": {"electrons_per_atom": 1.3, "centre_eV": -5.14, "lower_mark_eV": -6.1, "upper_mark_eV": -3.5}, "O 2p": {"electrons_per_atom": 5.1, "centre_eV": -2.27, "lower_mark_eV": -5.6, "upper_mark_eV": -0.5}}, "shares_within_0.3_eV_of_the_valence_band_top_percent": {"O 2p": 98, "the rest": 1}, "shares_within_0.3_eV_of_the_conduction_band_bottom_percent": {"O 2p": 31, "Te 5s": 16, "Sn 5s": 14, "Sn 5p": 1, "the rest": 38}, "shares_of_the_highest_filled_state_percent": {"O 2p": 99, "the rest": 1}, "shares_of_the_lowest_empty_state_percent": {"O 2p": 28, "Te 5s": 16, "Sn 5s": 14, "the rest": 42}}, "structure": {"cell": {"a": 4.915, "b": 5.208, "c": 8.541}, "sites": [["Li", "2a", 0, 0, 0], ["Li", "2b", 0, 0.5, 0.3814], ["Sn", "2a", 0, 0, 0.5929], ["Te", "2b", 0, 0.5, 0.7837], ["O", "4c", 0.208, 0.1886, 0.7765], ["O", "4c", 0.2069, 0.6615, 0.6152], ["O", "4c", 0.266, 0.1601, 0.4362]], "relaxed_in": "r²SCAN", "starting_structure": "a measured one from the Crystallography Open Database"}, "ground_state": {"method": "r²SCAN", "program": "our DFT code", "energy_above_hull_meV_per_atom": 0, "magnetic_order": "none"}, "notes_on_the_results": {"notes": ["The remaining notes are on the crystal's structure and ground state.", "The crystal's relaxation moved far from the starting structure."]}, "run_times": {"this_property": ["Our DFT code, r²SCAN single point with density of states (20 atoms, 75 k-points, 847-point k-mesh for the density of states): 34 s on 16 vCPUs (AMD EPYC)."]}}